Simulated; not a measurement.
{"formula": "ErFe4B", "space_group": "P6/mmm", "property": "orbital make-up of the electronic states", "method": {"name": "r²SCAN, with Löwdin's projections of the states", "program": "our DFT code", "known_error": "In our tests on 61 crystals, our DFT code and VASP agreed within 0.05 eV on a centre and 1 point on a share nine times in ten, but another choice of orbitals often changes a share by 10 to 60% of itself, and typically moves a centre by 0.1 eV, or by 0.3 for an early metal's d and 0.7 for a metal's p."}, "notes": ["Our DFT code projects the states on free atoms' orbitals, made orthogonal by Löwdin's method, and our own script averages over energy, so counts and shares are approximate.", "A shell's centre is the mean energy of the middle 80% of its filled states, over all its element's atoms, and its marks are the means around their 10% and 90% points. Its count includes its share of the bonds, so a formally empty shell has one too.", "Energies are from the Fermi level, and states are counted down to −12 eV, or −17 for Er 5d and B 2p. A shell may have gaps between its marks, so its centre is a mean and needn't be a level. Weight in a distant band can pull a mark far out, and the centre too.", "Densities of states are of both spins, and are converged to about 5%, except beside narrow peaks and in dips. Those at the Fermi level are averaged over about 0.1 eV, so beside a steep edge they take in its tail.", "The rest of the states lies in shells that aren't named, such as most elements' outer s, or in no orbital, as between the atoms. Most metals' empty p shells aren't projected on, so their neighbours' counts and shares take in part of that weight.", "The d shell of Er is wide enough to take in part of the neighbours' states, so its weight in the filled states and at the Fermi level can be too high.", "The remaining notes are on the crystal's structure and ground state.", "Er is calculated as trivalent, with its 4f electrons held in the core, so their moment and levels are left out. Its PAW file is pslibrary's, regenerated with an added f projector that was set by agreement with VASP.", "r²SCAN puts the magnetic metals Cr, Fe and Co too low in energy beside many of their compounds, so one that has been made can seem unstable, most of all where that element is among its competing phases.", "r²SCAN can give a metal moments that are too large, or that the real one lacks, and can choose the wrong order."], "structure": {"cell": {"a": 5.037, "c": 7.04}, "sites": [["Er", "1a", 0, 0, 0], ["Er", "1b", 0, 0, 0.5], ["Fe", "2c", "1/3", "2/3", 0], ["Fe", "6i", 0.5, 0, 0.285], ["B", "2d", "1/3", "2/3", 0.5]], "relaxed_in": "r²SCAN", "starting_structure": "a measured one from the Crystallography Open Database"}, "values": {"filled_shells": {"Er 5d": {"electrons_per_atom": 2.3, "centre_eV": -2.62, "lower_mark_eV": -6.0, "upper_mark_eV": -0.6}, "Fe 3d": {"electrons_per_atom": 6.7, "centre_eV": -2.57, "lower_mark_eV": -4.5, "upper_mark_eV": -0.9}, "B 2p": {"electrons_per_atom": 2.8, "centre_eV": -3.92, "lower_mark_eV": -6.2, "upper_mark_eV": -1.3}}, "states_at_the_fermi_level_per_eV_per_atom": 0.37, "mean_states_per_eV_per_atom_in_ranges_from_the_fermi_level": {"−1.5 to 0 eV": 0.93, "−0.3 to 0 eV": 0.39, "0 to 0.3 eV": 0.51, "0 to 1.5 eV": 0.74}, "shares_at_the_fermi_level_percent": {"Fe 3d": 64, "Er 5d": 12, "B 2p": 9, "the rest": 16}, "states_at_the_fermi_level_per_eV_per_atom_of_its_element": {"Er 5d": 0.26, "Fe 3d": 0.36, "B 2p": 0.2}}, "ground_state": {"method": "r²SCAN", "program": "our DFT code", "energy_above_hull_meV_per_atom": 19, "magnetic_order_without_4f_moments": "ferromagnetic"}, "notes_on_the_results": {"notes": ["Within 1.5 eV of the Fermi level the density of states, per eV and atom and averaged over about 0.1 eV, is highest (1.68) at −1.35 eV. Within 1.5 eV of the Fermi level it is lowest (0.35) at −0.05 eV."]}, "run_times": {"this_property": ["Our DFT code, r²SCAN single point with density of states (12 atoms, 320 k-points, 2,250-point k-mesh for the density of states, spin-polarised): 40 s on 16 vCPUs (AMD EPYC)."]}}